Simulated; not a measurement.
{"formula": "YPdPt2Si2", "space_group": "P-3m1", "property": "relaxed structure and formation energy", "method": {"name": "r²SCAN", "program": "our DFT code", "known_error": "On alloys and other crystals with few anions or none in our tests, it missed measured formation enthalpies by 0.05 eV per atom and volumes by 1.5% on average. Its competing phases and elements may have used any of our builds. Put on one zero, their energies agreed within 0.13 meV per atom in nine of ten, but about one magnetic run in fifty ended in another state."}, "notes": ["A learned potential took the relaxation's first steps, and DFT finished it. No distortion of lower symmetry was looked for, except any that an order of spins or orbitals brings, so the crystal may be unstable against one.", "The values with spin–orbit coupling rest on a further run, with no atom moved. All the others leave it out. In our tests on six compounds, our DFT code and VASP differed by 0.01 eV per atom on average in the coupling's effect on the formation energy.", "The hull is built from a list of measured and predicted phases of these elements, in the same method. Most of those were relaxed by a learned potential and then loosely by DFT, which in a few left the potential's cell as it was.", "In our tests the cohesive energies of 22 transition metals missed by 0.4 eV per atom on average, and a compound carries its elements' errors in proportion.", "The states at the Fermi level are averaged over about 0.1 eV.", "The formation energy is relative to hcp Y (ferromagnetic in r²SCAN, unlike the real metal; the moments lower that metal by about 40 meV per Y atom), fcc Pd (ferromagnetic in r²SCAN, unlike the real metal; the moments lower that metal by about 10 meV per Pd atom), fcc Pt and diamond Si.", "Our list of phases has no other structure of this formula, so none was compared."], "structure": {"cell": {"a": 4.156, "c": 6.78}, "sites": [["Y", "1a", 0, 0, 0], ["Pd", "1b", 0, 0, 0.5], ["Pt", "2d", "1/3", "2/3", 0.289], ["Si", "2d", "1/3", "2/3", 0.6849]], "relaxed_in": "r²SCAN", "before_relaxation": {"source": "a calculated one from the Alexandria database", "space_group": "P-3m1", "cell": {"a": 4.19, "c": 6.772}, "sites": [["Y", "1a", 0, 0, 0], ["Pd", "1b", 0, 0, 0.5], ["Pt", "2d", "1/3", "2/3", 0.2871], ["Si", "2d", "1/3", "2/3", 0.6863]]}}, "values": {"formation_energy_eV_per_atom": -1.032, "energy_above_hull_meV_per_atom": 40, "cohesive_energy_eV_per_atom": 5.85, "band_gap_eV": 0.0, "states_at_fermi_level_per_eV_per_atom": 0.3, "unenhanced_sommerfeld_coefficient_mJ_per_K2_per_mol_of_atoms": 0.7, "density_g_per_cm3": 10.51, "volume_Å3_per_atom": 16.9, "magnetic_order": "none", "formation_energy_with_spin_orbit_eV_per_atom": -1.02, "band_gap_with_spin_orbit_eV": 0.0, "states_at_fermi_level_with_spin_orbit_per_eV_per_atom": 0.27, "dimensions_of_bonding": 3, "is_polar": false, "nearest_neighbours_Å": {"Pt–Si": 2.41, "Pd–Si": 2.71, "Y–Pt": 3.1}, "neighbours": {"Y": "6 Pt at 3.10 Å, 6 Si at 3.21 Å and 2 Pd at 3.39 Å", "Pd": "6 Si at 2.71 Å, 6 Pt at 2.79 Å and 2 Y at 3.39 Å", "Pt": "4 Si (3 at 2.41 and 1 at 2.68 Å), 3 Pd at 2.79 Å and 3 Y at 3.10 Å", "Si": "4 Pt (3 at 2.41 and 1 at 2.68 Å), 3 Pd at 2.71 Å and 3 Y at 3.21 Å"}, "shortest_distances_of_other_pairs_Å": {"Si–Si": 3.47, "Pt–Pt": 3.73}, "lowest_mixture_of_other_formulas": [{"formula": "YPt2Si2", "space_group": "P4/nmm", "share_of_atoms": 0.417, "formation_energy_eV_per_atom": -1.167, "structure_is_from": "the Materials Project"}, {"formula": "YPt2Si", "space_group": "Pnma", "share_of_atoms": 0.333, "formation_energy_eV_per_atom": -1.244, "structure_is_from": "the Materials Project"}, {"formula": "Pd2Si", "space_group": "P-62m", "share_of_atoms": 0.25, "formation_energy_eV_per_atom": -0.683, "structure_is_from": "the Materials Project"}], "energy_above_that_mixture_meV_per_atom": 40}, "notes_on_the_results": {"notes": ["No lower state came from starting with parallel or opposed spins."]}, "run_times": {"relaxation_and_ground_state": ["The learned potential PET-MAD, first guess at the structure, which DFT may not use (6 atoms): 10 s on 4 vCPUs (AMD EPYC).", "Our DFT code, r²SCAN single point, 9 runs: from 8 s (6 atoms, 450 k-points, light settings) to 16 s (12 atoms, 225 k-points, spin-polarised, light settings) on 4 vCPUs (AMD EPYC), summing to 1.7 min.", "Our DFT code, r²SCAN single point, 2 runs (12 atoms, 288 k-points, spin-polarised, light settings): 13 to 17 s each on 16 vCPUs (AMD EPYC).", "Our DFT code, r²SCAN relaxation (6 atoms, 450 k-points, 5 steps): 14 s on 4 vCPUs (AMD EPYC).", "Our DFT code, r²SCAN relaxation (6 atoms, 1,125 k-points, 5 steps): 11 s on 16 vCPUs (AMD EPYC).", "Our DFT code, r²SCAN single point with band energies (6 atoms, 450 k-points, bands at 258 k-points): 16 s on 4 vCPUs (AMD EPYC).", "Our DFT code, r²SCAN single point with density of states (6 atoms, 240 k-points, 1,920-point k-mesh for the density of states): 10 s on 4 vCPUs (AMD EPYC).", "Our DFT code, r²SCAN+SOC single point with density of states (6 atoms, 240 k-points, 1,920-point k-mesh for the density of states): 15 s on 16 vCPUs (AMD EPYC).", "Together these used 25 vCPU-minutes."]}}